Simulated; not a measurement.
{"formula": "ZrNi4Cd", "space_group": "F-43m", "property": "Bader charges", "method": {"name": "r²SCAN, with Bader's analysis of the density", "program": "our DFT code", "known_error": "In our tests on over 100 crystals, our DFT code's and VASP's mean charges of an element differed by 0.01 e in the median, and by about 0.3 e at most, in perchlorates, where our DFT code's match a calculation with all the electrons."}, "notes": ["A Bader charge is not an oxidation state: in a salt it's usually smaller, and in an alloy it also counts how the atoms share the space.", "Our own script averages the atoms' charges, and gives any maximum of the density on a bond between two like atoms of a non-metal or metalloid to those atoms.", "Electrons between the atoms, as in an electride, count as an atom's unless the density has a maximum there."], "structure": {"cell": {"a": 6.833}, "sites": [["Zr", "4a", 0, 0, 0], ["Ni", "16e", 0.6245, 0.6245, 0.6245], ["Cd", "4c", 0.25, 0.25, 0.25]], "relaxed_in": "r²SCAN", "starting_structure": "a calculated one, made by putting other elements into a structure from the Materials Project or the Crystallography Open Database and relaxing it with the learned potential PET-OMat"}, "values": {"mean_charges_e": {"Zr": 1.63, "Ni": -0.43, "Cd": 0.08}, "mean_basin_volumes_Å3": {"Zr": 13.2, "Ni": 12.6, "Cd": 16.0}}, "ground_state": {"method": "r²SCAN", "program": "our DFT code", "energy_above_hull_meV_per_atom": 0, "magnetic_order": "none"}, "run_times": {"this_property": ["Our DFT code, r²SCAN single point with Bader charges (6 atoms, 10×10×10 k-mesh): 17 s on 4 vCPUs (Intel Xeon)."]}}